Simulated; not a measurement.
{"reaction": "Zr(NEt2)(OMe)3 → Zr(OMe)3 + NEt2", "what": "Loss of NEt2 from (diethylamido)trimethoxozirconium as a radical, in the gas", "ligands": {"NEt2": "diethylamido", "OMe": "methoxo"}, "about": "Each species is calculated as one uncharged molecule in vacuum, in its lowest form found, whatever its form in a real solid, liquid or vapour. Molecules are chosen to fill series, and some have never been made.", "series": ["Loss of NEt2 from M(NEt2)(OMe)3 as a radical, in the gas", "Loss of X from Zr(OMe)3X as a radical, in the gas", "Loss of NEt2 from Zr(NEt2)Z3 as a radical, in the gas"], "method": {"program": "The DFT code, in Gaussian basis sets, with all electrons and scalar relativity (X2C).", "structures": "Shapes, conformers and spins were searched with the learned potential OrbMol-v2. The lowest few of each spin were then relaxed in PBE0-D3(BJ), which also gave the harmonic vibrations. That used x2c-TZVPPall on C and H, and the energies' basis on other atoms.", "energies": "Single points on those structures, each with a search for lower electronic states, in x2c-TZVPPall (quadruple zeta from K on) with added diffuse functions, and with no counterpoise correction. Open shells are unrestricted, and so is a singlet where that lowers it. Each species has the spin that is lowest in ωB97M-V, which is the main method. ωB97M(2) is a double hybrid. Its second-order term can fail badly for a partly filled d shell, above all in the first row.", "CCSD(T)": "On restricted Hartree–Fock orbitals, in x2c-TZVPPall, plus MP2's change on going to x2c-QZVPPall with added diffuse functions. Hf to Hg instead have cc-pwCVTZ-PP and cc-pwCVQZ-PP, with core potentials. The valence is correlated, with any shells just under it, and the rest is frozen. It isn't extrapolated to a complete basis.", "thermal_terms": "An ideal gas at 1 bar, of rigid rotors with PBE0-D3(BJ)'s unscaled harmonic vibrations. The entropy of modes under about 100 cm⁻¹ is damped by Grimme's formula. Only one conformer counts, so entropies and free energies of floppy molecules are rough. All the methods share these terms, and the spin–orbit shift.", "charges_and_bond_orders": "Intrinsic charges and spin populations come from the DFT code's own form of intrinsic atomic orbitals, and bond orders are Wiberg–Mayer indices in similar orbitals.", "spin_orbit_coupling": "Its shift is that of self-consistent two-component PBE0, in a triple-zeta basis with spin–orbit core potentials on heavy atoms. A light degenerate radical has its first-order lowering instead, and a free F, Cl or Br atom has its hydride's shift plus that lowering (an atom's from the DFT code's built-in PBE atom)."}, "check_against_measurements": "This reaction counts as unchecked, as the check had too few cases like it. On 30 measured transition metals' bond enthalpies (nearly all to F, Cl or methyl, and none of them to Zr or Hf), ωB97M-V is off by a mean of 18 kJ/mol (4.8%), and passes the marks that were set beforehand.", "check_of_the_search": "Of 139 random reactions that were searched again, with 2.5 times the effort and other random starts, 0 of 263 species and 2 of 32 saddles came out over 4 kJ/mol lower. The largest fall in a barrier was 41 kJ/mol (13%). The reaction enthalpies moved by a mean of 0.1 kJ/mol (0.04%). That leaves out 1 whose repeat hadn't ended.", "products_less_reactants": {"enthalpy_at_298_K_kJ_per_mol": {"ωB97M-V": 351.5, "PBE0-D3(BJ)": 337.9, "r²SCAN-D4": 327.9, "ωB97M(2)": 354.5, "CCSD(T)": 359.0}, "agreement": "The 5 values agree on its sign. They span 31 kJ/mol, or 9% of ωB97M-V's.", "its_parts_kJ_per_mol": {"ωB97M-V electronic energy": 361.3, "spin–orbit shift": 0.0, "PBE0-D3(BJ) zero-point energy": -10.4, "heating to 298 K": 0.6}, "PBE0-D3(BJ)_entropy_at_298_K_J_per_mol_K": 189, "ωB97M-V_Gibbs_energy_at_1_bar_kJ_per_mol": {"298 K": 295, "500 K": 254, "700 K": 213}, "D3(BJ)_dispersion's_part_of_PBE0's_value_kJ_per_mol": 23.4}, "the_broken_bond_in_PBE0-D3(BJ)": {"ligand": "NEt2", "distances_Å": {"Zr–N": 2.046}, "bond_order": 0.92, "relaxed_force_constant_N_per_m": 282, "ligand's_intrinsic_charge_e": -0.35, "ligand's_Bader_charge_e": -0.58, "electronic_energy_to_part_the_unrelaxed_fragments_kJ_per_mol": 384, "their_relaxation_afterwards_kJ_per_mol": {"the rest": -28, "the ligand": -10}}, "ceilings_on_the_rate": {"method": "A rough ceiling, as no path was searched: the equilibrium constant, times the rate at which the two products would rejoin if every collision of hard spheres 5 Å across did so, and at most kT/h. A barrier to rejoining, a change of spin or the need to line up makes the real rate lower, perhaps by powers of ten. It's the forward rate alone, in the high-pressure limit, so a small molecule at a reactor's pressure can be far slower, and a surface far faster. The rates aren't checked against measurements, and an error of 10 kJ/mol changes one 8-fold at 300 °C. The methods share their entropies, whose error can be tenfold too, and isn't in the spread.", "200 °C": {"log10_of_the_rate_per_s": {"ωB97M-V": -18.9, "PBE0-D3(BJ)": -17.4, "r²SCAN-D4": -16.3, "ωB97M(2)": -19.3, "CCSD(T)": -19.8}, "spread_across_methods_in_powers_of_ten": 3.4, "in_ωB97M-V": {"set_by": "the products' parting", "ΔH_kJ_per_mol": 350, "log10_of_the_prefactor_of_exp(−ΔH/RT)_per_s": 19.7}}, "300 °C": {"log10_of_the_rate_per_s": {"ωB97M-V": -12.1, "PBE0-D3(BJ)": -10.9, "r²SCAN-D4": -10.0, "ωB97M(2)": -12.4, "CCSD(T)": -12.8}, "spread_across_methods_in_powers_of_ten": 2.8, "in_ωB97M-V": {"set_by": "the products' parting", "ΔH_kJ_per_mol": 349, "log10_of_the_prefactor_of_exp(−ΔH/RT)_per_s": 19.6}}, "400 °C": {"log10_of_the_rate_per_s": {"ωB97M-V": -7.3, "PBE0-D3(BJ)": -6.3, "r²SCAN-D4": -5.5, "ωB97M(2)": -7.6, "CCSD(T)": -7.9}, "spread_across_methods_in_powers_of_ten": 2.4, "in_ωB97M-V": {"set_by": "the products' parting", "ΔH_kJ_per_mol": 347, "log10_of_the_prefactor_of_exp(−ΔH/RT)_per_s": 19.6}}}, "species": [{"species": "Zr(NEt2)(OMe)3", "name": "(diethylamido)trimethoxozirconium", "formula": "C7H19NO3Zr", "spin": "singlet", "starts_relaxed": {"by the learned potential": 48, "by DFT, until clearly higher": 2}, "in_PBE0-D3(BJ)": {"bonds_to_the_centre": [{"ligand": "NEt2", "count": 1, "distances_Å": {"Zr–N": 2.046}, "bond_order": 0.92, "relaxed_force_constant_N_per_m": 282, "ligand's_intrinsic_charge_e": -0.35}, {"ligand": "OMe", "count": 2, "distances_Å": {"Zr–O": 1.933}, "bond_order": 0.93, "relaxed_force_constant_N_per_m": 359, "ligand's_intrinsic_charge_e": -0.41}, {"ligand": "OMe", "count": 1, "distances_Å": {"Zr–O": 1.922}, "bond_order": 0.99, "relaxed_force_constant_N_per_m": 379, "ligand's_intrinsic_charge_e": -0.38}], "angles_degrees": {"N–Zr–O": [107, 108, 109], "O–Zr–O": [109, 111, 112]}, "centre's_charge_e": {"intrinsic": 1.54, "Bader": 2.58}, "dipole_moment_D": 0.17, "highest_filled_level_eV": -5.92, "orbital_gap_eV": 5.67, "zero_point_energy_kJ_per_mol": 687.6, "entropy_at_298_K_J_per_mol_K": 618, "strongest_harmonic_infrared_bands_[cm⁻¹,km/mol]": [[1212, 1327], [1239, 229], [2955, 140], [2998, 383], [3060, 164]], "atoms_Å": "Zr 0.000 0.000 0.000; C -2.568 2.581 1.368; C -2.397 1.534 0.277; N -1.892 0.255 0.735; C -2.836 -0.500 1.518; C -2.328 -1.880 1.876; H -3.306 2.268 2.108; H -2.902 3.531 0.946; H -1.619 2.745 1.884; H -1.706 1.943 -0.480; H -3.350 1.394 -0.257; H -3.091 0.030 2.446; H -3.781 -0.596 0.958; H -3.077 -2.425 2.452; H -2.100 -2.461 0.979; H -1.416 -1.819 2.474; C -0.333 -0.141 -3.291; O -0.104 -0.120 -1.926; H -1.404 -0.073 -3.513; H 0.046 -1.068 -3.735; H 0.170 0.699 -3.784; C 1.675 2.776 0.677; O 1.021 1.575 0.466; H 1.014 3.502 1.167; H 2.010 3.212 -0.271; H 2.554 2.636 1.315; C 1.327 -2.780 1.196; O 0.741 -1.605 0.754; H 0.600 -3.380 1.755; H 1.688 -3.380 0.355; H 2.175 -2.571 1.857"}}, {"species": "Zr(OMe)3", "name": "trimethoxozirconium", "formula": "C3H9O3Zr", "spin": "doublet", "⟨S²⟩_in_ωB97M-V": 0.751, "starts_relaxed": {"by the learned potential": 32, "by DFT, until clearly higher": 1}, "in_PBE0-D3(BJ)": {"bonds_to_the_centre": [{"ligand": "OMe", "count": 3, "distances_Å": {"Zr–O": 1.922}, "bond_order": 0.99, "relaxed_force_constant_N_per_m": 376, "ligand's_intrinsic_charge_e": -0.39}], "angles_degrees": {"O–Zr–O": [120]}, "centre's_charge_e": {"intrinsic": 1.18, "Bader": 2.04}, "centre's_intrinsic_spin_population": 1.05, "dipole_moment_D": 0.02, "highest_filled_level_eV": -4.37, "orbital_gap_eV": 3.2, "zero_point_energy_kJ_per_mol": 324.6, "entropy_at_298_K_J_per_mol_K": 470, "strongest_harmonic_infrared_bands_[cm⁻¹,km/mol]": [[526, 232], [1181, 38], [1207, 1422], [3007, 354], [3076, 207]], "atoms_Å": "Zr 0.000 0.000 0.000; C -3.122 -0.926 0.592; O -1.811 -0.550 0.332; H -3.511 -0.404 1.472; H -3.182 -2.003 0.779; H -3.768 -0.691 -0.260; C 1.461 -0.836 -2.849; O 0.862 -0.477 -1.650; H 1.580 0.039 -3.496; H 0.855 -1.576 -3.383; H 2.452 -1.267 -2.674; C 1.647 1.797 2.238; O 0.945 1.039 1.312; H 1.871 1.204 3.130; H 1.061 2.669 2.547; H 2.593 2.152 1.817"}}, {"species": "NEt2", "name": "diethylaminyl radical", "formula": "C4H10N", "smiles": "CC[N]CC", "spin": "doublet", "⟨S²⟩_in_ωB97M-V": 0.754}], "run_times": ["search over shapes, conformers and spins, with the learned potential OrbMol-v2, 3 runs (15 to 31 atoms): 29 to 366 s each on 4 vCPUs (AMD EPYC).", "PBE0-D3(BJ) relaxations and vibrations, in the DFT code (31 atoms): 458 s on 16 vCPUs (AMD EPYC).", "single points in four functionals, with PBE0's charges and bond orders, in the DFT code (31 atoms): 226 s on 16 vCPUs (AMD EPYC).", "PBE0-D3(BJ) relaxations and vibrations, in the DFT code (16 atoms): 295 s on 8 vCPUs (AMD EPYC).", "single points in four functionals, with PBE0's charges and bond orders, in the DFT code (16 atoms): 196 s on 8 vCPUs (AMD EPYC).", "PBE0-D3(BJ) relaxations and vibrations, in the DFT code (15 atoms): 48 s on 4 vCPUs (AMD EPYC).", "single points in four functionals, with PBE0's charges and bond orders, in the DFT code (15 atoms): 64 s on 4 vCPUs (AMD EPYC).", "PBE0 single points without and with spin–orbit coupling, in the DFT code (31 atoms): 57 s on 8 vCPUs (AMD EPYC).", "CCSD(T) in a triple-zeta basis, and MP2 in a quadruple-zeta one, in the DFT code (31 atoms): 53 s on one H200.", "PBE0 single points without and with spin–orbit coupling, in the DFT code, 2 runs (15 to 16 atoms): 57 to 193 s each on 4 vCPUs (AMD EPYC).", "CCSD(T) in a triple-zeta basis, and MP2 in a quadruple-zeta one, in the DFT code, in which at least one calculation stopped for want of memory (16 atoms): 143 s on 16 vCPUs (AMD EPYC).", "CCSD(T) in a triple-zeta basis, and MP2 in a quadruple-zeta one, in the DFT code (16 atoms): 980 s on 32 vCPUs (AMD EPYC).", "CCSD(T) in a triple-zeta basis, and MP2 in a quadruple-zeta one, in the DFT code (15 atoms): 129 s on 16 vCPUs (AMD EPYC).", "PBE0-D3(BJ) single points of the two unrelaxed fragments, in the DFT code (16 atoms): 20 s on 8 vCPUs (AMD EPYC)."]}